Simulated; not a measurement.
{"formula": "Cs4PoSe", "space_group": "P4/mmm", "property": "relaxed structure and formation energy", "method": {"name": "r²SCAN+rVV10", "program": "our DFT code", "known_error": "On compounds with a large volume per atom in our tests, it missed measured formation enthalpies by 0.06 eV per atom and volumes by 1.7% on average."}, "notes": ["A learned potential took the relaxation's first steps, and DFT finished it. No distortion of lower symmetry was looked for, except any that an order of spins or orbitals brings, so the crystal may be unstable against one.", "The values with spin–orbit coupling rest on a further run, with no atom moved. All the others leave it out. In our tests on six compounds, our DFT code and VASP differed by 0.01 eV per atom on average in the coupling's effect on the formation energy.", "The hull is built from a list of measured and predicted phases of these elements, in the same method. Most of those were relaxed by a learned potential and then loosely by DFT, which in a few left the potential's cell as it was.", "Without spin–orbit coupling, which lowers free atoms of Tl, Pb, Bi and Po, the cohesive energy is too high.", "The density takes Po's mass number as 209.", "Our list of phases has no other structure of this formula, so none was compared.", "Nearly all the compounds of Po from which the hull is built are copies of like elements' compounds, so a missing competing phase is likelier than usual.", "Polonium has no stable isotope, so this crystal is radioactive.", "Without spin–orbit coupling, the gap in r²SCAN+rVV10 of a compound of Pb, Bi or Po can be far wider than the real one, as it is in PbTe and Bi₂Te₃.", "With spin–orbit coupling a gap in r²SCAN+rVV10 is usually too narrow, so it needn't be nearer the real one than the gap without."], "structure": {"cell": {"a": 6.107, "c": 8.79}, "sites": [["Cs", "4i", 0, 0.5, 0.2679], ["Po", "1a", 0, 0, 0], ["Se", "1d", 0.5, 0.5, 0.5]], "relaxed_in": "r²SCAN+rVV10", "before_relaxation": {"source": "a guess, made by putting other elements into another crystal's structure, with its cell estimated from like compounds, by learned potentials and a fit to DFT's volumes", "space_group": "P4/mmm", "cell": {"a": 6.204, "c": 8.823}, "sites": [["Cs", "4i", 0, 0.5, 0.2659], ["Po", "1a", 0, 0, 0], ["Se", "1d", 0.5, 0.5, 0.5]]}}, "values": {"formation_energy_eV_per_atom": -1.195, "energy_above_hull_meV_per_atom": 32, "cohesive_energy_eV_per_atom": 2.57, "band_gap_eV": 1.8, "gap_is_direct": true, "least_direct_gap_eV": 1.8, "density_g_per_cm3": 4.15, "volume_Å3_per_atom": 54.64, "magnetic_order": "none", "formation_energy_with_spin_orbit_eV_per_atom": -1.166, "band_gap_with_spin_orbit_eV": 1.39, "least_direct_gap_with_spin_orbit_eV": 1.39, "dimensions_of_bonding": 3, "is_polar": false, "nearest_neighbours_Å": {"Cs–Se": 3.67, "Cs–Po": 3.86}, "neighbours": {"Cs": "2 Se at 3.67 Å and 2 Po at 3.86 Å", "Po": "8 Cs at 3.86 Å [cube]", "Se": "8 Cs at 3.67 Å [SeCs₈ cube]"}, "lowest_mixture_of_other_formulas": [{"formula": "Cs2Po", "space_group": "P6_3/mmc", "share_of_atoms": 0.5, "formation_energy_eV_per_atom": -1.135, "structure_is_by_analogy": true}, {"formula": "Cs2Se", "space_group": "Pnma", "share_of_atoms": 0.5, "formation_energy_eV_per_atom": -1.319, "structure_is_from": "the Materials Project"}], "energy_above_that_mixture_meV_per_atom": 32}, "notes_on_the_results": {"notes": ["The formation energy is relative to bcc Cs, simple cubic Po and trigonal Se.", "The relaxed crystal is itself among the listed phases, one built by analogy with a form of Cs₄TeSe.", "No moments survive from a start with parallel spins.", "The band gap is direct, at Γ."]}, "run_times": {"relaxation_and_ground_state": ["The learned potential PET-MAD, first guess at the structure, which DFT may not use (6 atoms): 20 s on 4 vCPUs (AMD EPYC).", "Our DFT code, r²SCAN+rVV10 single point, 2 runs (6 atoms, 36 k-points): 13 s and 33 s (spin-polarised) on 4 vCPUs (Intel Xeon).", "Our DFT code, r²SCAN+rVV10 relaxation, 2 runs (6 atoms): 34 s (108 k-points, 2 steps) and 2.1 min (36 k-points, 7 steps) on 4 vCPUs (Intel Xeon).", "Our DFT code, r²SCAN+rVV10 single point with band energies, 2 runs (6 atoms, 36 k-points): 15 s (bands at 42 k-points) and 15 s (bands at 17 k-points) on 4 vCPUs (Intel Xeon).", "Our DFT code, r²SCAN+rVV10+SOC single point with band energies, 2 runs (6 atoms, 36 k-points): 25 s (bands at 11 k-points) and 89 s (with a search for the band edges over many further k-points) on 16 vCPUs (Intel Xeon).", "Together these used 48 vCPU-minutes."]}}